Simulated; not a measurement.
{"formula": "Y2MnPdO6", "space_group": "P2_1/c", "property": "magnetic ordering temperature, exchange couplings and magnons", "method": {"name": "r²SCAN+U (U = 1.7 eV on Mn) fit to collinear orders' energies, with a classical Monte Carlo", "program": "The DFT code and UppASD 6.0.2", "known_error": "On oxides and fluorides with a U it was mostly too low, and came within a quarter of the measured ordering temperature for 7 of 9 in our first test but only 1 of 11 in a second, where it gave 0.1 to 2 times the measured one, and it was far too high for a ferromagnetic iodide."}, "notes": ["These values belong to the calculated collinear order, which may well not be the real one, and another order would have others.", "The couplings are from the energies of collinear orders, with the relaxed crystal held. 28 runs were made, in cells of up to 40 atoms. The k-meshes have 45 to 90 points.", "The Curie–Weiss temperature is much rougher than an ordering temperature, and can have the wrong sign where couplings compete.", "With a U the couplings and magnons may still be too strong. Classical spins order too low, which can hide that in the temperature.", "The remaining notes are on the crystal's structure and ground state.", "r²SCAN+U can choose the wrong magnetic order, or give one to a crystal that really has none."], "caution": "Some of these results are doubtful; see the notes after them.", "structure": {"cell": {"a": 5.297, "b": 5.715, "c": 9.183, "beta": 123.89}, "sites": [["Y", "4e", 0.2756, 0.076, 0.7522], ["Mn", "2a", 0, 0, 0], ["Pd", "2d", 0.5, 0, 0.5], ["O", "4e", 0.1102, 0.0508, 0.2352], ["O", "4e", 0.2363, 0.7121, 0.0675], ["O", "4e", 0.3526, 0.1756, 0.0548]], "relaxed_in": "r²SCAN+U (U = 1.7 eV on Mn)", "starting_structure": "a calculated one from the Open Quantum Materials Database"}, "values": {"curie_temperature_K": null}, "ground_state": {"method": "r²SCAN+U", "program": "dft", "energy_above_hull_meV_per_atom": 80, "magnetic_order": "ferromagnetic", "kind_of_order_is_decided_in_this_method": false}, "notes_on_the_results": {"notes": ["The fit is too poor for any of the figures below to be given as a value. Such a misfit comes from couplings of more than two spins, from orbitals that are filled differently in different orders, or from longer couplings than could be fitted.", "They are fitted to E = −Σ J e·e over pairs of unit vectors, so a positive J favours parallel spins. There are 7 couplings, out to 5.4 Å, which take in those of longer bonds. Of the couplings, 3 are too small to tell from none, and taken as none. The fit misses the energies by 6.6 meV per spin, where those energies span 84 meV per spin. The spins are Mn 3.0 and Pd 2.0 μB, by the orders' net moments.", "The chief couplings in meV, each with the first atom's number of such neighbours: Mn–Pd +7.6 (2 at 3.81 Å), +14.8 (2 at 3.90 Å), +13.3 (2 at 3.90 Å); Pd–Pd −12.5 (2 at 5.30 Å).", "All of one atom's couplings add up to: Mn +71.5, Pd +46.5 meV.", "In the model this order is stable against every small turn, so no spiral, canting or other order lies lower.", "In a classical Monte Carlo (UppASD) it orders at 144 K, against 232 K in mean field. The Curie–Weiss temperature is +226 K for these classical spins.", "Magnons, by UppASD's linear spin-wave theory without anisotropy: their band is 119 meV wide, and the stiffness D of ħω = Dq² is 66 meV Å², the geometric mean of three principal values that run from 18 to 180. That is an exchange stiffness A of 1.1 pJ/m.", "With the same couplings, quantum spins that all had one S would have mean-field and Curie–Weiss temperatures (S + 1)/S times as large as these classical ones. But the model's moments differ in size, and if the real spins do too, no such factor holds.", "The remaining notes are on the crystal's structure and ground state.", "The magnetic order is undecided, since the lowest states are too close to rank with confidence.", "The crystal has moments on Pd, which has no U, and in our tests on such compounds the gap in r²SCAN+U was typically a third of HSE06's."]}, "run_times": {"this_property": ["r²SCAN+U single point, 28 runs (spin-polarised): from 11 s (20 atoms, 90 k-points) to 48 s (40 atoms, 48 k-points) on 16 vCPUs (AMD EPYC), summing to 14 min.", "UppASD, classical Heisenberg Monte Carlo temperature scan with the model's ground state and spin waves (4 spins and 14 couplings per cell, supercells of some thousands of spins): 20 s on 16 vCPUs (AMD EPYC).", "Together these used 3.9 vCPU-hours."]}}